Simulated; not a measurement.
{"formula": "Tl5PaTe5", "space_group": "C2/m", "property": "Bader charges", "method": {"name": "r²SCAN+rVV10, with Bader's analysis of the density", "program": "our DFT code", "known_error": "In our tests on over 100 crystals, our DFT code's and VASP's mean charges of an element differed by 0.01 e in the median, and by about 0.3 e at most, in perchlorates, where our DFT code's match a calculation with all the electrons."}, "notes": ["Sites are numbered by element in the order of the structure's list, and are given only where an element's atoms differ by 0.05 e or more.", "A Bader charge is not an oxidation state: in a salt it's usually smaller, and in an alloy it also counts how the atoms share the space.", "Our own script averages the atoms' charges, and gives any maximum of the density on a bond between two like atoms of a non-metal or metalloid to those atoms.", "The values leave out spin–orbit coupling.", "The remaining notes are on the crystal's structure and ground state.", "Few compounds of Pa have been made, so a missing competing phase is likelier than usual.", "Without spin–orbit coupling, a narrow gap in r²SCAN+rVV10 of a compound of Sb, Te, Hg or Tl can be too wide as well as too narrow.", "With spin–orbit coupling a gap in r²SCAN+rVV10 is usually too narrow, so it needn't be nearer the real one than the gap without."], "structure": {"cell": {"a": 14.706, "b": 6.447, "c": 9.525, "beta": 112.54}, "sites": [["Tl", "2a", 0, 0, 0], ["Tl", "4i", 0.3041, 0, 0.1872], ["Tl", "4i", 0.3521, 0, 0.7068], ["Pa", "2c", 0, 0, 0.5], ["Te", "2d", 0, 0.5, 0.5], ["Te", "4i", 0.1487, 0, 0.8121], ["Te", "4i", 0.1613, 0, 0.3846]], "relaxed_in": "r²SCAN+rVV10", "starting_structure": "a calculated one from the Alexandria database"}, "values": {"mean_charges_e": {"Tl": 0.43, "Pa": 1.87, "Te": -0.81}, "charges_of_unlike_sites_e": {"Tl1": 0.48, "Tl2": 0.43, "Tl3": 0.42, "Te1": -0.89, "Te2": -0.79, "Te3": -0.79}, "mean_basin_volumes_Å3": {"Tl": 36.0, "Pa": 23.2, "Te": 42.0}}, "ground_state": {"method": "r²SCAN+rVV10", "program": "our DFT code", "energy_above_hull_meV_per_atom": 66, "magnetic_order": "none"}, "run_times": {"this_property": ["Our DFT code, r²SCAN+rVV10 single point with Bader charges (11 atoms, 100 k-points): 30 s on 16 vCPUs (Intel Xeon)."]}}